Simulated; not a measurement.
{"title": "The residual resistivity of TaN (rock salt) with C on sites of N, 12.0 for each 100 of all its sites, which is 24% of its N sites: a null result", "composition, at.%": {"Ta": 50.0, "N": 38.0, "C": 12.0}, "the perfect crystal": "TaN (rock salt), Fm-3m (225)", "series": ["The residual resistivity of TaN (rock salt) with C on sites of N", "The residual resistivity of TaN (rock salt) with defects, about 12 for each 100 of all the crystal's sites", "The residual resistivity of nitrides with C on sites of N, about 12 for each 100 of all the crystal's sites"], "method": "The Kubo–Greenwood formula, summed by our own script on the levels and velocities of plane-wave PAW DFT in VASP 6.6.1, in r²SCAN, PBEsol and LDA, all on structures that PBEsol relaxed at 520 eV on 2×2×2 k-points. Each method has one self-consistent run on each cell, on 8 other inequivalent k-points, at 400 eV, with a Gaussian smearing of 0.1 eV and the PBE PAW datasets C, N and Ta. The runs have no spin, and no moments were tried. A periodic cell conducts perfectly by itself, so each one's conductivity, as a mean over directions, was summed with an added scattering rate η of 0.1 to 0.5 eV (a Lorentzian's half width), and fitted to 1/(ρ + aη) + cη. The result is the cells' mean ρ, and the extrapolation is our own. The atoms are at rest, so it leaves out phonons, as well as grain boundaries, surfaces, spin–orbit coupling and localisation beyond the cell.", "structures found by": "Three supercells of different shapes each had 104 Ta and 104 N sites. In each, 25 random N atoms were replaced by C. Each cell was shaken and relaxed on the learned potential PET-MAD, and PBEsol then relaxed its atoms and its cell. The disorder is frozen in, and wasn't annealed. We didn't calculate whether the crystal would hold so much, or would hold it in this form, so a real film may instead have other defects, clusters or a second phase.", "our tests": "We compared about 680 of our results with about 3 defects for each 100 sites, in PBEsol, with the dilute limit by another method and program, which they needn't match exactly. In hosts with ample carriers, about 530 defects with no spin gave a median of 0.99 times that limit, with four fifths between 0.78 and 1.22 times, and all between 0.3 and 2.5. Another 70 weak scatterers, whose limit is under 5 µΩ·cm, gave 0.8 to 2.3 times, and 34 that were run with spin 0.2 to 1.9. In semimetals and other hosts with few carriers, 46 gave 0.1 to 3.3 times. That leaves out the cases that we call unresolved and ten whose guests lay in another place, and no larger amount was compared. The functionals share these errors, so their spread is no bound on them.", "lab check": "This method narrowly passed its lab check on crystals. r²SCAN (or PBEsol, for three with moments) was off by a factor of 1.32 on average, where our limit for passing is 1.35, against the measured residual resistivities of 21 crystals with 2 to 26% of vacancies or solutes. It gave 0.6 to 1.3 times the measured value, but 3.5 times for one nitride whose perfect crystal is unstable. It put in the right order all ten pairs that differ only in amount, and whose measured values differ by over 20%. None had interstitials or exchanged atoms, and none was of NiAl, TiN, Ru, Mo, Rh or Ir.", "doubts": ["Some of these results are doubtful; see the notes after them."], "results": {"r²SCAN": {"the residual resistivity, in µΩ·cm": null, "what the fit gave, which isn't to be taken as the resistivity, µΩ·cm": 30.1, "the same for the perfect crystal, which should give zero, µΩ·cm": 15.5, "states at the Fermi level, per eV and atom": 0.3, "the perfect crystal's states there": 0.33}, "PBEsol": {"the residual resistivity, in µΩ·cm": null, "what the fit gave, which isn't to be taken as the resistivity, µΩ·cm": 26.0, "the same for the perfect crystal, which should give zero, µΩ·cm": 13.6, "states at the Fermi level, per eV and atom": 0.32, "the perfect crystal's states there": 0.34}, "LDA": {"the residual resistivity, in µΩ·cm": null, "what the fit gave, which isn't to be taken as the resistivity, µΩ·cm": 26.1, "the same for the perfect crystal, which should give zero, µΩ·cm": 13.5, "states at the Fermi level, per eV and atom": 0.32, "the perfect crystal's states there": 0.34}}, "each element's rough share of the states at the Fermi level within the atoms' spheres, in r²SCAN, %": {"Ta": 87, "N": 11, "C": 3}, "the relaxed cells, in PBEsol": {"density, g/cm³": 15.2, "the perfect crystal's density, g/cm³": 15.4, "swelling over the perfect crystal with as many sites, % by volume (unsure by 0.5 points or more)": 1.3, "the largest principal strain of any cell against the perfect crystal, at equal volumes, % (unsure by up to 2 points)": 1.5, "rms move of the atoms from their sites, Å": 0.11, "shortest and typical distance from an atom of the first element to the nearest of the second, Å": {"C–C": [3.02, 3.09], "C–N": [2.93, 3.0], "C–Ta": [2.12, 2.14], "N–N": [2.79, 2.93], "N–Ta": [2.11, 2.18], "Ta–Ta": [2.78, 2.92]}}, "the first cell": {"vectors, Å": [[11.04, 6.602, 0.008], [-6.601, 8.755, -6.586], [-4.395, 6.579, 10.988]], "atoms, Å": [["C", 6.64, 6.59, 2.2], ["C", 8.85, 8.78, 2.21], ["C", -4.42, 8.76, -2.21], ["C", 4.4, 8.79, 2.21], ["C", 6.64, 11.02, 2.21], ["C", 6.65, 8.78, 4.42], ["C", 0.01, 10.92, 0.0], ["C", 2.17, 13.16, 0.05], ["C", -4.38, 10.94, 0.01], ["C", 2.25, 8.79, 4.35], ["C", -4.37, 15.35, 0.0], ["C", 4.4, 8.82, 6.59], ["C", -2.21, 6.57, 6.57], ["C", -2.16, 10.97, 2.17], ["C", 2.16, 15.38, 2.19], ["C", -0.01, 8.79, 6.64], ["C", -2.19, 15.32, 2.21], ["C", -6.61, 17.52, 4.39], ["C", 6.67, 4.41, 0.0], ["C", 0.0, 2.18, -0.05], ["C", 0.11, 19.76, 4.37], ["C", -8.78, 15.33, 4.4], ["C", 6.61, 11.01, -2.15], ["C", 6.65, 8.76, -0.01], ["C", -2.15, 8.79, -4.36], ["N", -2.16, 4.41, -0.03], ["N", -4.33, 10.97, -4.37], ["N", 4.28, 4.44, 2.23], ["N", -0.09, 4.44, 2.37], ["N", 2.16, 10.88, -2.19], ["N", 4.56, 13.16, -2.3], ["N", -0.12, 6.54, -0.09], ["N", 2.33, 8.81, -0.08], ["N", 4.42, 10.99, -0.01], ["N", -4.5, 6.54, 0.06], ["N", 2.29, 6.58, 2.24], ["N", -2.14, 6.58, 2.14], ["N", -4.32, 13.16, -2.25], ["N", 4.39, 6.54, 4.4], ["N", -2.18, 4.43, 4.38], ["N", -2.26, 10.9, -2.23], ["N", 0.17, 13.22, -2.26], ["N", 2.23, 15.33, -2.18], ["N", -6.63, 10.86, -2.27], ["N", -2.1, 8.8, 0.06], ["N", 4.47, 15.44, 0.07], ["N", -0.09, 8.71, 2.24], ["N", 2.25, 11.01, 2.24], ["N", 4.48, 13.14, 2.08], ["N", -4.5, 8.78, 2.14], ["N", -0.08, 6.54, 4.33], ["N", 4.4, 11.04, 4.42], ["N", -4.54, 6.52, 4.47], ["N", 6.8, 10.97, 6.61], ["N", -2.22, 13.19, 0.07], ["N", 0.05, 15.37, 0.02], ["N", 2.22, 17.53, 0.02], ["N", -6.52, 13.23, 0.19], ["N", 0.02, 13.11, 2.14], ["N", -6.53, 10.89, 2.1], ["N", -2.11, 8.87, 4.43], ["N", -0.04, 10.99, 4.39], ["N", 2.2, 13.14, 4.48], ["N", 4.53, 15.47, 4.47], ["N", -4.44, 10.92, 4.46], ["N", 2.34, 11.01, 6.63], ["N", 4.31, 13.17, 6.49], ["N", -4.45, 8.68, 6.51], ["N", -6.57, 15.3, 2.2], ["N", 2.28, 8.81, 8.82], ["N", 4.31, 10.94, 8.85], ["N", -4.33, 6.68, 8.82], ["N", -4.46, 13.14, 2.17], ["N", 0.12, 17.58, 2.21], ["N", -8.91, 13.11, 2.16], ["N", -2.08, 13.19, 4.56], ["N", 0.09, 15.41, 4.47], ["N", 2.18, 17.52, 4.46], ["N", -6.45, 13.21, 4.5], ["N", -2.13, 11.01, 6.56], ["N", -0.1, 13.08, 6.52], ["N", 2.18, 15.34, 6.53], ["N", -6.53, 10.95, 6.5], ["N", -2.16, 8.77, 8.8], ["N", -0.11, 10.99, 8.81], ["N", 2.38, 13.21, 8.84], ["N", 4.48, 15.3, 8.86], ["N", -0.07, 4.51, -2.05], ["N", 8.84, 6.56, -0.05], ["N", -4.36, 15.35, 4.4], ["N", -2.23, 17.49, 4.41], ["N", -4.45, 13.02, 6.53], ["N", -2.2, 15.44, 6.54], ["N", 0.14, 17.48, 6.58], ["N", -4.47, 6.54, -4.4], ["N", 2.37, 6.52, -2.06], ["N", 4.45, 8.82, -2.15], ["N", -2.05, 6.53, -2.2], ["N", 2.26, 4.43, -0.06], ["N", 4.36, 6.57, -0.03], ["N", 0.13, 10.88, -4.35], ["N", 2.11, 13.21, -4.33], ["N", 4.44, 15.39, -4.36], ["N", 0.0, 8.84, -2.16], ["Ta", 6.69, 8.86, -2.22], ["Ta", -10.93, 15.31, 4.41], ["Ta", 2.2, 2.17, 0.03], ["Ta", 4.48, 4.33, 0.04], ["Ta", 6.61, 6.59, 0.04], ["Ta", 8.83, 8.78, 0.06], ["Ta", 0.01, 8.66, -4.36], ["Ta", 2.35, 11.07, -4.37], ["Ta", 4.33, 13.14, -4.47], ["Ta", -2.24, 4.35, -2.27], ["Ta", 0.15, 6.65, -2.28], ["Ta", 2.22, 8.68, -2.27], ["Ta", 4.43, 11.04, -2.22], ["Ta", 0.07, 4.35, 0.13], ["Ta", 2.09, 6.63, 0.08], ["Ta", 4.5, 8.75, 0.05], ["Ta", 6.64, 10.92, 0.01], ["Ta", 0.01, 2.3, 2.12], ["Ta", 2.07, 4.4, 2.12], ["Ta", 4.5, 6.65, 2.19], ["Ta", 6.63, 8.81, 2.23], ["Ta", -4.33, 8.75, -4.38], ["Ta", -2.09, 10.99, -4.44], ["Ta", -0.11, 13.15, -4.44], ["Ta", 2.19, 15.37, -4.38], ["Ta", -4.28, 6.57, -2.17], ["Ta", -2.26, 8.73, -2.18], ["Ta", -0.06, 11.06, -2.14], ["Ta", 2.35, 13.08, -2.14], ["Ta", 4.48, 15.28, -2.11], ["Ta", -2.32, 6.64, -0.08], ["Ta", 0.15, 8.72, 0.05], ["Ta", 2.17, 11.02, 0.01], ["Ta", 4.34, 13.22, -0.12], ["Ta", -2.26, 4.34, 2.18], ["Ta", 0.1, 6.57, 2.1], ["Ta", 2.18, 8.8, 2.16], ["Ta", 4.5, 10.94, 2.21], ["Ta", 0.03, 4.31, 4.56], ["Ta", 2.13, 6.65, 4.44], ["Ta", 4.45, 8.78, 4.39], ["Ta", 6.63, 10.92, 4.41], ["Ta", -4.48, 10.93, -2.15], ["Ta", -2.06, 13.07, -2.15], ["Ta", 0.03, 15.4, -2.23], ["Ta", 2.24, 17.56, -2.23], ["Ta", -4.33, 8.75, -0.04], ["Ta", -2.18, 10.99, 0.0], ["Ta", 0.0, 13.12, -0.1], ["Ta", 2.27, 15.29, 0.07], ["Ta", -4.36, 6.6, 2.29], ["Ta", -2.3, 8.82, 2.27], ["Ta", 0.01, 10.88, 2.13], ["Ta", 2.27, 13.22, 2.23], ["Ta", 4.34, 15.31, 2.28], ["Ta", -2.33, 6.66, 4.38], ["Ta", 0.08, 8.76, 4.47], ["Ta", 2.15, 10.92, 4.46], ["Ta", 4.34, 13.29, 4.28], ["Ta", -2.05, 4.42, 6.57], ["Ta", 0.03, 6.66, 6.56], ["Ta", 2.22, 8.8, 6.55], ["Ta", 4.56, 10.97, 6.66], ["Ta", -6.57, 11.07, -0.09], ["Ta", -4.41, 13.14, -0.05], ["Ta", -2.19, 15.42, 0.08], ["Ta", -0.04, 17.59, 0.0], ["Ta", -4.33, 10.94, 2.17], ["Ta", -2.21, 13.14, 2.33], ["Ta", -0.03, 15.33, 2.26], ["Ta", 2.34, 17.52, 2.25], ["Ta", -4.29, 8.69, 4.31], ["Ta", -2.25, 11.06, 4.33], ["Ta", 0.06, 13.24, 4.33], ["Ta", 2.33, 15.35, 4.33], ["Ta", -4.43, 6.53, 6.65], ["Ta", -2.21, 8.74, 6.6], ["Ta", 0.1, 10.91, 6.59], ["Ta", 2.1, 13.17, 6.7], ["Ta", 4.4, 15.35, 6.69], ["Ta", -2.17, 6.54, 8.77], ["Ta", 0.06, 8.79, 8.81], ["Ta", 2.11, 11.03, 8.84], ["Ta", 4.56, 13.1, 8.68], ["Ta", -6.69, 13.08, 2.36], ["Ta", -4.34, 15.35, 2.15], ["Ta", -2.09, 17.5, 2.18], ["Ta", -0.08, 19.81, 2.23], ["Ta", -6.65, 11.06, 4.3], ["Ta", -4.25, 13.14, 4.37], ["Ta", -2.15, 15.33, 4.35], ["Ta", -0.04, 17.62, 4.39], ["Ta", -4.35, 10.83, 6.71], ["Ta", -2.26, 13.2, 6.75], ["Ta", -0.03, 15.23, 6.67], ["Ta", 2.32, 17.51, 6.7], ["Ta", -4.37, 8.91, 8.76], ["Ta", -2.32, 10.97, 8.72], ["Ta", 0.16, 13.18, 8.72], ["Ta", -8.71, 13.14, 4.37], ["Ta", -6.64, 15.39, 4.45], ["Ta", -4.44, 17.6, 4.45], ["Ta", -2.11, 19.67, 4.46], ["Ta", -6.64, 13.17, 6.64]]}, "notes_on_the_results": {"doubts": ["This method couldn't resolve the resistivity, so none is given. The perfect crystal should give zero, but on average over the functionals it gives over half as much as these cells, as the fit can take low transitions between a crystal's own bands for scattering. A distorted host may truly scatter too.", "Even with no defects, the shaken crystal's atoms ended 0.14 Å (rms) from the sites that another functional gave, so the host is unstable, or its structure depends on the functional. Its own distortion is in these values and in the perfect crystal's.", "In a test in PBEsol, a small cell of this perfect crystal distorted by itself, so part of the value may come from the host's own distortion. "]}, "run_times": ["relaxations with the learned potential PET-MAD, and not DFT, 4 runs (208 atoms): 56 to 127 s each on 4 vCPUs (AMD EPYC, Intel Xeon).", "PBEsol relaxation, in VASP, 13 runs (208 atoms): 701 to 4,339 s each on 32 vCPUs (AMD EPYC).", "r²SCAN single point with optical matrix elements, in VASP, 6 runs (208 atoms): 1,016 to 2,189 s each on 32 vCPUs (AMD EPYC, Intel Xeon).", "PBEsol single point with optical matrix elements, in VASP, 6 runs (208 atoms): 723 to 1,811 s each on 32 vCPUs (AMD EPYC, Intel Xeon).", "LDA single point with optical matrix elements, in VASP, 6 runs (208 atoms): 778 to 1,643 s each on 32 vCPUs (AMD EPYC, Intel Xeon)."]}